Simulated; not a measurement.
{"series": "Zn through sheets with no defect", "what_changes": "the sheet", "about": "These values are gathered from the members' own records, and the series may have further members that aren't given here. A pair of members is compared in the methods that have both. The methods disagree on it if two put it in opposite orders, each by more than any stated margin, and it's otherwise too close to tell if one is within that margin. Signs are counted likewise. A percentage is null where the mean size is within the margin. Agreement between methods doesn't show that they're right.", "quantities": [{"quantity": "the barrier for one neutral atom to pass through, from where it lands on the upper face (0 where it falls into the opening; a low one can hide a deep trap, as it leaves out the energy to get away), in eV"}, {"quantity": "the atom's binding energy in the deepest minimum that was found at the opening with the sheet's atoms in their places, from the free atom (positive where it binds), in eV", "methods_and_checks": ["Plane-wave PAW DFT in our DFT code, on a neutral, free-standing sheet. r²SCAN+rVV10 (in TaS₂ and NbS₂, rev-vdW-DF2) relaxed the minima and paths, which the learned potential PET-MAD-S 1.6 proposed, and the other functionals are single points at its structures. The barriers are unchecked, as we found no measured one for a metal's passage through a known opening. Against related measurements, mostly on supported sheets or bulk crystals, r²SCAN+rVV10 missed two of our marks. Taking a top under the free atom's energy plus 0.3 eV as passable, it gave 4 of 5 reported outcomes (3 of them inferred with DFT's help), but not the only one that was blocked, Au at bilayer silica. For K on graphene it gave a binding 46% (0.46 eV) stronger, and a height just over 7% lower, than those on graphite, against marks of 25% and 7%. It met our marks on 6 bond lengths in graphene's holes (1.2% off on average; 4 are EXAFS fits of N-doped carbon powders) and on adatoms' sites and magnetism (5 of 6 right, but not Co's site). The search can miss a lower path or minimum. A second one, with other random starts and twice the effort, moved 5 of 58 random cases' barriers by over 0.1 eV: one down by 0.4 eV (53%), and four up by 8 to 14%. Another learned potential led DFT to a barrier over 0.1 eV lower in 2 of 27 (by 4 to 5%), and to such a deeper minimum in 1 of 28 (by 7% of its binding). Cells about twice as large moved 10 barriers by 0.05 eV on average (1.5% of their mean, but 45% of the smallest), and their binding energies by up to 7%, though the cases that depend most on the k-mesh weren't among them. In 4 cases VASP, on the same structures, differed by up to 0.02 eV in the barrier (at most 8%) and up to 0.13 eV in the binding energy (29% of that one)."], "members": [{"member": "graphene", "r²SCAN+rVV10": 0.15, "HSE06+rVV10": 0.15, "rev-vdW-DF2": 0.13, "RPBE": -0.1}, {"member": "hexagonal bilayer SiO₂", "r²SCAN+rVV10": 0.12, "HSE06+rVV10": 0.12, "rev-vdW-DF2": 0.09, "RPBE": -0.12}, {"member": "monolayer 1H-MoSe₂", "r²SCAN+rVV10": 0.2, "HSE06+rVV10": 0.23, "rev-vdW-DF2": 0.15, "RPBE": -0.14}, {"member": "monolayer 1H-MoS₂", "r²SCAN+rVV10": 0.19, "HSE06+rVV10": 0.21, "rev-vdW-DF2": 0.15, "RPBE": -0.15}, {"member": "monolayer 1H-MoTe₂", "r²SCAN+rVV10": 0.21, "HSE06+rVV10": 0.25, "rev-vdW-DF2": 0.14, "RPBE": -0.13}, {"member": "monolayer 1H-NbS₂", "rev-vdW-DF2": 1.16, "RPBE": 0.62}, {"member": "monolayer 1H-TaS₂", "rev-vdW-DF2": 0.79, "RPBE": 0.26}, {"member": "monolayer 1H-WSe₂", "r²SCAN+rVV10": 0.18, "HSE06+rVV10": 0.21, "rev-vdW-DF2": 0.14, "RPBE": -0.12}, {"member": "monolayer 1H-WS₂", "r²SCAN+rVV10": 0.17, "HSE06+rVV10": 0.19, "rev-vdW-DF2": 0.14, "RPBE": -0.13}, {"member": "monolayer 1T-HfSe₂", "r²SCAN+rVV10": 0.2, "HSE06+rVV10": 0.23, "rev-vdW-DF2": 0.16, "RPBE": -0.13}, {"member": "monolayer 1T-HfS₂", "r²SCAN+rVV10": 0.18, "HSE06+rVV10": 0.19, "rev-vdW-DF2": 0.15, "RPBE": -0.15}, {"member": "monolayer 1T-PtSe₂", "note": "The finer k-mesh moved r²SCAN+rVV10's binding energy from 1.17 to 0.89 eV, so it probably depends on the cell's size too.", "r²SCAN+rVV10": 0.89, "HSE06+rVV10": 0.6, "rev-vdW-DF2": 0.4, "RPBE": 0.03}, {"member": "monolayer 1T-PtS₂", "note": "The finer k-mesh moved r²SCAN+rVV10's binding energy from 1.31 to 1.11 eV, so it probably depends on the cell's size too.", "r²SCAN+rVV10": 1.11, "HSE06+rVV10": 0.79, "rev-vdW-DF2": 0.55, "RPBE": 0.17}, {"member": "monolayer 1T-SnS₂", "r²SCAN+rVV10": 1.18, "HSE06+rVV10": 1.01, "rev-vdW-DF2": 0.87, "RPBE": 0.36}, {"member": "monolayer 1T-TiS₂", "r²SCAN+rVV10": 1.14, "HSE06+rVV10": 0.7, "rev-vdW-DF2": 0.63, "RPBE": 0.24}, {"member": "monolayer 1T-ZrS₂", "note": "The finer k-mesh moved r²SCAN+rVV10's binding energy from 0.57 to 0.33 eV, so it probably depends on the cell's size too. On that mesh the guest leaves a band partly filled, which at this coverage costs an energy that a lone atom wouldn't pay.", "r²SCAN+rVV10": 0.33, "HSE06+rVV10": 0.07, "rev-vdW-DF2": -0.05, "RPBE": -0.39}, {"member": "monolayer GaS", "r²SCAN+rVV10": 0.12, "HSE06+rVV10": 0.14, "rev-vdW-DF2": 0.11, "RPBE": -0.09}, {"member": "monolayer GaSe", "r²SCAN+rVV10": 0.13, "HSE06+rVV10": 0.16, "rev-vdW-DF2": 0.11, "RPBE": -0.11}, {"member": "monolayer h-BN", "r²SCAN+rVV10": 0.14, "HSE06+rVV10": 0.14, "rev-vdW-DF2": 0.12, "RPBE": -0.1}]}]}